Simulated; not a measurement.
{"formula": "FeOCl", "space_group": "Pmmn", "property": "the elastic constants, and the bulk, shear and Young's moduli", "method": {"name": "small strains, starting from the crystal as relaxed in BEEF-vdW", "program": "VASP 6.6.1", "run_in": "BEEF-vdW", "as_run": ["VASP strained the relaxed crystal, in BEEF-vdW."], "by_quantity": ["bulk modulus: BEEF-vdW, Hill's mean"], "in_general": "The cell is strained slightly along each independent direction, its atoms are relaxed, and the elastic constants are read from the stresses, in the ground state's own method and magnetic order. The moduli are Hill's means for a dense polycrystal at 0 K. They say how a perfect crystal gives at first, and nothing of when it yields or breaks. Our DFT code, VASP or ABINIT gives the forces and stresses, and our own scripts fit the constants to them. Outside our DFT code they also relax the atoms, and they correct VASP's stress for its cutoff."}, "notes": ["VASP strained the relaxed crystal, in BEEF-vdW."], "caution": "Some of these results are doubtful; see the notes after them.", "values": {"bulk_modulus_in_GPa": 36, "shear_modulus_in_GPa": 20, "Young's_modulus_in_GPa": 51}, "structure": {"origin_choice": 2, "cell": {"a": 3.404, "b": 3.721, "c": 8.292}, "sites": [["Fe", "2a", 0.25, 0.25, 0.1154], ["O", "2b", 0.25, 0.75, 0.0483], ["Cl", "2b", 0.25, 0.75, 0.6824]], "relaxed_in": "BEEF-vdW", "starting_structure": "a measured one from the Crystallography Open Database"}, "notes_on_the_results": {"notes": ["Elastic constants in GPa (atoms relaxed under strains of about 1%, x along a and y in the plane of a and b, averaged over magnetic domains): C₁₁ = 117, C₁₂ = 51.8, C₁₃ = 11.7, C₂₂ = 125, C₂₃ = 11.2, C₃₃ = 27.7, C₄₄ = 8.9, C₅₅ = 9.2, C₆₆ = 45.3.", "A polycrystal, by Hill's mean: bulk modulus 35.7 GPa, shear modulus 20.3 GPa, Young's modulus 51.2 GPa, Poisson's ratio 0.26. The crystal is so anisotropic that the mean is only a rough guide, since Reuss's and Voigt's bounds put the bulk modulus between 24.8 and 46.6 GPa and the shear modulus between 15.0 and 25.7 GPa."]}, "run_times": {"this_calculation": ["The learned potential PET-OMat, finite-difference Hessian to precondition DFT's relaxation, 9 runs (12 atoms): 10 to 13 s each on 4 vCPUs (Intel Xeon), summing to 99 s.", "VASP, BEEF-vdW relaxation in a fixed cell for the elastic constants, 9 runs (12 atoms, 256 k-points, spin-polarised): from 15 min (2 steps) to 46 min (4 steps) on 16 vCPUs, summing to 4.4 h.", "VASP, BEEF-vdW single point for the elastic constants (12 atoms, 256 k-points, spin-polarised): 7.1 min on 16 vCPUs (AMD EPYC).", "Together these used 73 vCPU-hours."]}}